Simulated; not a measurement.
{"material": "Pt(001) on NiGe(011) (MnP structure)", "family": "metal films on ceramics with which they would react", "design": {"metal": "Pt(001)", "substrate": "NiGe(011)"}, "interface": "Pt(001) on NiGe(011) (MnP structure)", "metal_structure": "fcc", "model": "A clean film on a clean face, at 0 K. It is strained to a common cell with at least six of its atoms to a layer, and never to a smaller one or a multiple of that, even where the two lattices match, so it usually meets the face at many different sites. The work of adhesion is the work to part them, or twice the metal's surface energy if that is less. The contact angle follows from it by the Young–Dupré equation.", "method": "r²SCAN+rVV10 with PAW at 450 eV, in the DFT code. The learned potential PET-MAD searched for the face's reconstruction and the film's placing, and DFT relaxed the lowest that it found, with the ceramic's lower half held and the film's outer layers rigid. There is no dipole correction. Each material's crystal and surface energy, and an insulator's band edges, were calculated once beforehand, and aren't among this design's timed runs.", "check_against_measurements": {"summary": "This method failed its check. On 45 pairs that would react, changes in the work of adhesion were 1.3 J/m² from those of liquid drops, mostly read at second hand, where 0.45 was allowed and predicting none gives 0.94. Under half of the large changes had the right sign. The drops' works were divided by 0.78, for temperature. A real drop lies on the products of its reaction, while this film lies on the unreacted crystal. The angle was not scored, and the height and any barrier are unchecked.", "properties": {}}, "work_of_adhesion_J_per_m2": 3.66, "work_to_part_J_per_m2": 3.66, "work_to_part_before_sides_relax_J_per_m2": 4.03, "work_to_part_by_PET_MAD_J_per_m2": 2.98, "given_back_as_sides_relax_J_per_m2": {"film": 0.24, "ceramic": 0.13}, "contact_angle_degrees": 62, "metal_surface_energy_J_per_m2": 2.5, "ceramic_surface_energy_mean_of_both_faces_J_per_m2": 1.6, "first_layer_above_highest_ceramic_atom_angstrom": 1.52, "first_layer_to_nearest_ceramic_atom": {"Pt–Ge": {"least_angstrom": 2.35, "mean_angstrom": 2.48, "film_atoms": 14, "film_atoms_near_the_least": 13, "near_means_within_angstrom": 0.35}, "Pt–Ni": {"least_angstrom": 2.65, "mean_angstrom": 2.78, "film_atoms": 14, "film_atoms_near_the_least": 14, "near_means_within_angstrom": 0.35}}, "in_the_top_angstrom_of_a_cell_of_the_bare_face": "2 Ge and 2 Ni", "area_angstrom2": 106.9, "film_principal_strains": [0.0228, -0.0309], "angle_as_laid_between_film_shortest_in_plane_bond_and_face_shortest_repeat_degrees": 32.4, "k_mesh": [3, 2, 1], "crystals": ["NiGe is indexed in Pnma, with a = 5.301 Å, b = 3.433 Å, c = 5.782 Å, as DFT relaxed it. It started from the Crystallography Open Database's entry 9008935, which PET-MAD relaxed first."], "structure_relaxed_by_PET_MAD": {"cell_angstrom": [[5.301, 6.724, 0.0], [-10.602, 6.724, 0.0], [0.0, 0.0, 26.407]], "elements": ["Ge", "Ge", "Ge", "Ge", "Ge", "Ge", "Ni", "Ni", "Ni", "Ni", "Ni", "Ni", "Ni", "Ni", "Ni", "Ni", "Ni", "Ni", "Ge", "Ge", "Ge", "Ge", "Ge", "Ge", "Ge", "Ge", "Ge", "Ge", "Ge", "Ge", "Ni", "Ni", "Ni", "Ni", "Ni", "Ni", "Ni", "Ni", "Ni", "Ni", "Ni", "Ni", "Ge", "Ge", "Ge", "Ge", "Ge", "Ge", "Ge", "Ge", "Ge", "Ge", "Ge", "Ge", "Ni", "Ni", "Ni", "Ni", "Ni", "Ni", "Ni", "Ni", "Ni", "Ni", "Ni", "Ni", "Ge", "Ge", "Ge", "Ge", "Ge", "Ge", "Pt", "Pt", "Pt", "Pt", "Pt", "Pt", "Pt", "Pt", "Pt", "Pt", "Pt", "Pt", "Pt", "Pt", "Pt", "Pt", "Pt", "Pt", "Pt", "Pt", "Pt", "Pt", "Pt", "Pt", "Pt", "Pt", "Pt", "Pt", "Pt", "Pt", "Pt", "Pt", "Pt", "Pt", "Pt", "Pt", "Pt", "Pt", "Pt", "Pt", "Pt", "Pt", "Pt", "Pt", "Pt", "Pt", "Pt", "Pt", "Pt", "Pt", "Pt", "Pt", "Pt", "Pt", "Pt", "Pt"], "positions_angstrom": [[-6.244, 6.198, 5.501], [4.358, 6.198, 5.501], [-0.943, 6.198, 5.501], [-1.707, 9.56, 5.5], [-7.008, 9.56, 5.5], [-1.707, 2.836, 5.5], [-5.33, 8.204, 6.398], [-0.029, 1.479, 6.398], [-0.029, 8.204, 6.398], [-2.621, 11.566, 6.398], [2.68, 4.841, 6.398], [-2.621, 4.841, 6.398], [-5.375, 4.187, 6.594], [-5.375, 10.911, 6.594], [-0.074, 4.187, 6.594], [-2.576, 7.549, 6.593], [-7.877, 7.549, 6.593], [2.724, 7.549, 6.593], [-9.602, 6.178, 7.316], [1.0, 6.178, 7.316], [-4.301, 6.178, 7.316], [-3.65, 9.54, 7.316], [1.65, 2.815, 7.316], [-3.65, 2.815, 7.316], [-1.036, 7.744, 8.42], [-6.336, 7.744, 8.42], [-1.036, 1.02, 8.42], [-1.615, 11.106, 8.421], [-6.916, 11.106, 8.421], [-1.615, 4.382, 8.421], [-5.272, 9.715, 9.187], [0.029, 2.991, 9.187], [0.029, 9.715, 9.187], [-7.98, 6.353, 9.187], [2.622, 6.353, 9.187], [-2.679, 6.353, 9.187], [-5.306, 5.814, 9.509], [-5.322, 12.532, 9.552], [0.004, 5.801, 9.524], [-2.644, 9.188, 9.517], [-7.93, 9.191, 9.517], [-2.654, 2.449, 9.497], [-4.277, 7.784, 10.365], [-9.557, 7.771, 10.303], [1.053, 7.757, 10.376], [-3.713, 11.121, 10.458], [1.6, 4.378, 10.458], [-3.708, 4.404, 10.388], [-1.026, 9.52, 11.324], [-6.315, 9.541, 11.372], [-1.055, 2.721, 11.296], [-6.918, 6.139, 11.307], [3.625, 6.027, 11.395], [-1.623, 6.099, 11.325], [-5.242, 11.451, 12.356], [-0.01, 4.688, 12.252], [-5.288, 4.779, 12.259], [-2.673, 8.101, 12.126], [-8.005, 8.138, 12.1], [2.624, 8.058, 12.23], [-0.094, 7.517, 12.412], [-5.393, 7.517, 12.442], [-0.066, 0.709, 12.306], [-2.526, 10.908, 12.515], [2.684, 4.098, 12.607], [-2.556, 4.106, 12.433], [-4.199, 9.461, 13.334], [0.85, 2.62, 13.25], [1.002, 9.492, 13.134], [-8.84, 6.295, 13.303], [1.519, 6.119, 13.343], [-3.613, 6.176, 13.151], [0.036, 10.566, 14.989], [-1.329, 12.817, 14.486], [7.794, 8.408, 14.847], [5.388, 7.109, 14.948], [3.934, 9.422, 14.46], [2.53, 11.698, 15.005], [0.865, 14.309, 14.995], [-0.719, 16.733, 14.844], [6.142, 10.991, 15.002], [4.637, 13.327, 14.835], [3.246, 15.657, 14.666], [-3.596, 11.3, 15.014], [8.549, 12.318, 14.952], [1.697, 8.008, 14.961], [-0.272, 8.527, 16.909], [-1.761, 10.916, 16.958], [-3.243, 13.304, 16.94], [5.071, 5.142, 16.969], [3.553, 7.568, 16.944], [2.041, 9.917, 16.967], [0.501, 12.376, 16.961], [-1.013, 14.743, 16.926], [5.802, 8.992, 16.932], [4.311, 11.368, 16.972], [2.802, 13.787, 16.917], [1.281, 16.169, 16.976], [8.09, 10.395, 16.952], [6.568, 12.852, 16.99], [0.139, 10.428, 18.944], [-1.375, 12.829, 18.944], [7.712, 8.506, 18.944], [5.44, 7.065, 18.944], [3.925, 9.467, 18.944], [2.411, 11.868, 18.944], [0.896, 14.27, 18.944], [-0.618, 16.672, 18.944], [6.197, 10.908, 18.944], [4.683, 13.309, 18.944], [3.168, 15.711, 18.944], [-3.647, 11.388, 18.944], [8.469, 12.349, 18.944], [1.654, 8.026, 18.944], [-0.24, 8.506, 20.907], [-1.754, 10.908, 20.907], [-3.269, 13.309, 20.907], [5.061, 5.144, 20.907], [3.547, 7.546, 20.907], [2.032, 9.947, 20.907], [0.518, 12.349, 20.907], [-0.997, 14.75, 20.907], [5.818, 8.986, 20.907], [4.304, 11.388, 20.907], [2.79, 13.79, 20.907], [1.275, 16.191, 20.907], [8.09, 10.428, 20.907], [6.576, 12.829, 20.907]]}, "structure_relaxed_by_DFT": {"cell_angstrom": [[5.301, 6.724, 0.0], [-10.602, 6.724, 0.0], [0.0, 0.0, 26.407]], "elements": ["Ge", "Ge", "Ge", "Ge", "Ge", "Ge", "Ni", "Ni", "Ni", "Ni", "Ni", "Ni", "Ni", "Ni", "Ni", "Ni", "Ni", "Ni", "Ge", "Ge", "Ge", "Ge", "Ge", "Ge", "Ge", "Ge", "Ge", "Ge", "Ge", "Ge", "Ni", "Ni", "Ni", "Ni", "Ni", "Ni", "Ni", "Ni", "Ni", "Ni", "Ni", "Ni", "Ge", "Ge", "Ge", "Ge", "Ge", "Ge", "Ge", "Ge", "Ge", "Ge", "Ge", "Ge", "Ni", "Ni", "Ni", "Ni", "Ni", "Ni", "Ni", "Ni", "Ni", "Ni", "Ni", "Ni", "Ge", "Ge", "Ge", "Ge", "Ge", "Ge", "Pt", "Pt", "Pt", "Pt", "Pt", "Pt", "Pt", "Pt", "Pt", "Pt", "Pt", "Pt", "Pt", "Pt", "Pt", "Pt", "Pt", "Pt", "Pt", "Pt", "Pt", "Pt", "Pt", "Pt", "Pt", "Pt", "Pt", "Pt", "Pt", "Pt", "Pt", "Pt", "Pt", "Pt", "Pt", "Pt", "Pt", "Pt", "Pt", "Pt", "Pt", "Pt", "Pt", "Pt", "Pt", "Pt", "Pt", "Pt", "Pt", "Pt", "Pt", "Pt", "Pt", "Pt", "Pt", "Pt"], "positions_angstrom": [[-6.244, 6.198, 5.501], [4.358, 6.198, 5.501], [-0.943, 6.198, 5.501], [-1.707, 9.56, 5.5], [-7.008, 9.56, 5.5], [-1.707, 2.836, 5.5], [-5.33, 8.204, 6.398], [-0.029, 1.479, 6.398], [-0.029, 8.204, 6.398], [-2.621, 11.566, 6.398], [2.68, 4.841, 6.398], [-2.621, 4.841, 6.398], [-5.375, 4.187, 6.594], [-5.375, 10.911, 6.594], [-0.074, 4.187, 6.594], [-2.576, 7.549, 6.593], [-7.877, 7.549, 6.593], [2.724, 7.549, 6.593], [-9.602, 6.178, 7.316], [1.0, 6.178, 7.316], [-4.301, 6.178, 7.316], [-3.65, 9.54, 7.316], [1.65, 2.815, 7.316], [-3.65, 2.815, 7.316], [-1.036, 7.744, 8.42], [-6.336, 7.744, 8.42], [-1.036, 1.02, 8.42], [-1.615, 11.106, 8.421], [-6.916, 11.106, 8.421], [-1.615, 4.382, 8.421], [-5.272, 9.715, 9.187], [0.029, 2.991, 9.187], [0.029, 9.715, 9.187], [-7.98, 6.353, 9.187], [2.622, 6.353, 9.187], [-2.679, 6.353, 9.187], [-5.312, 5.801, 9.503], [-5.33, 12.518, 9.552], [0.001, 5.789, 9.506], [-2.643, 9.168, 9.501], [-7.921, 9.182, 9.509], [-2.65, 2.439, 9.488], [-4.285, 7.778, 10.342], [-9.564, 7.771, 10.253], [1.054, 7.748, 10.353], [-3.7, 11.117, 10.423], [1.603, 4.371, 10.444], [-3.695, 4.396, 10.366], [-1.01, 9.452, 11.32], [-6.306, 9.482, 11.387], [-1.041, 2.663, 11.306], [-6.952, 6.078, 11.32], [3.575, 5.965, 11.41], [-1.643, 6.05, 11.322], [-5.236, 11.411, 12.286], [-0.013, 4.646, 12.221], [-5.288, 4.72, 12.21], [-2.672, 8.073, 12.118], [-8.026, 8.108, 12.067], [2.625, 8.021, 12.228], [-0.078, 7.436, 12.36], [-5.386, 7.446, 12.38], [-0.047, 0.599, 12.212], [-2.542, 10.831, 12.472], [2.627, 4.002, 12.588], [-2.566, 4.053, 12.408], [-4.226, 9.433, 13.281], [0.746, 2.531, 13.234], [0.978, 9.439, 13.084], [-8.833, 6.246, 13.234], [1.53, 6.071, 13.29], [-3.619, 6.133, 13.079], [0.039, 10.573, 14.928], [-1.336, 12.816, 14.457], [7.796, 8.421, 14.767], [5.39, 7.128, 14.851], [3.888, 9.449, 14.562], [2.481, 11.718, 14.972], [0.861, 14.307, 14.922], [-0.721, 16.739, 14.788], [6.149, 10.983, 14.924], [4.606, 13.31, 14.794], [3.244, 15.672, 14.646], [-3.604, 11.295, 14.962], [8.564, 12.315, 14.896], [1.676, 7.964, 14.904], [-0.275, 8.512, 16.829], [-1.765, 10.903, 16.88], [-3.241, 13.309, 16.851], [5.069, 5.152, 16.887], [3.559, 7.558, 16.862], [2.04, 9.9, 16.883], [0.483, 12.382, 16.883], [-1.021, 14.741, 16.84], [5.807, 8.989, 16.852], [4.31, 11.37, 16.884], [2.793, 13.799, 16.853], [1.266, 16.175, 16.897], [8.095, 10.388, 16.867], [6.573, 12.834, 16.91], [0.135, 10.424, 18.828], [-1.379, 12.825, 18.828], [7.708, 8.503, 18.828], [5.436, 7.062, 18.828], [3.922, 9.463, 18.828], [2.407, 11.865, 18.828], [0.892, 14.266, 18.828], [-0.622, 16.668, 18.828], [6.193, 10.904, 18.828], [4.679, 13.306, 18.828], [3.164, 15.707, 18.828], [-3.651, 11.384, 18.828], [8.465, 12.345, 18.828], [1.65, 8.022, 18.828], [-0.244, 8.502, 20.791], [-1.758, 10.904, 20.791], [-3.272, 13.306, 20.791], [5.057, 5.14, 20.791], [3.543, 7.542, 20.791], [2.028, 9.944, 20.791], [0.514, 12.345, 20.791], [-1.001, 14.747, 20.791], [5.815, 8.983, 20.791], [4.3, 11.384, 20.791], [2.786, 13.786, 20.791], [1.271, 16.188, 20.791], [8.086, 10.424, 20.791], [6.572, 12.825, 20.791]]}, "notes_on_the_results": {"warnings": ["The ceramic itself would cleave for less than the work of adhesion, at 3.20 J/m².", "By PET-MAD's energies of known phases, these two would react, by 0.17 eV an atom. This is their contact before any new phase has grown."]}, "run_times": ["search of a film's placings with PET-MAD (128 atoms): 114 s on 16 vCPUs (AMD EPYC).", "r²SCAN+rVV10 relaxation of a slab, 5 runs (56 to 128 atoms): 42 to 477 s each on 16 vCPUs (AMD EPYC, Intel Xeon)."]}